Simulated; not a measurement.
{"formula": "Sc4PtZn3", "space_group": "P4/mmm", "property": "orbital make-up of the electronic states", "method": {"name": "r²SCAN, with Löwdin's projections of the states", "program": "our DFT code", "known_error": "In our tests on 61 crystals, our DFT code and VASP agreed within 0.05 eV on a centre and 1 point on a share nine times in ten, but another choice of orbitals often changes a share by 10 to 60% of itself, and typically moves a centre by 0.1 eV, or by 0.3 for an early metal's d and 0.7 for a metal's p."}, "notes": ["Our DFT code projects the states on free atoms' orbitals, made orthogonal by Löwdin's method, and our own script averages over energy, so counts and shares are approximate.", "A shell's centre is the mean energy of the middle 80% of its filled states, over all its element's atoms, and its marks are the means around their 10% and 90% points. Its count includes its share of the bonds, so a formally empty shell has one too.", "In our tests against measurement (in arXiv:1505.05245 and arXiv:2007.11150), r²SCAN put the d states of Zn and Cd 1.6 to 3.2 eV too high.", "Energies are from the Fermi level, and states are counted down to −12 eV, or −17 for Sc 3d and Zn 3d. A shell may have gaps between its marks, so its centre is a mean and needn't be a level. Weight in a distant band can pull a mark far out, and the centre too.", "Densities of states are of both spins, and are converged to about 5%, except beside narrow peaks and in dips. Those at the Fermi level are averaged over about 0.1 eV, so beside a steep edge they take in its tail.", "The rest of the states lies in shells that aren't named, such as most elements' outer s, or in no orbital, as between the atoms. Most metals' empty p shells aren't projected on, so their neighbours' counts and shares take in part of that weight.", "The d shell of Sc is wide enough to take in part of the neighbours' states, so its weight in the filled states and at the Fermi level can be too high.", "These states are calculated without spin–orbit coupling, which would split Pt 5d."], "caution": "The crystal's structure or ground state is in some doubt; see the notes after the results.", "values": {"filled_shells": {"Sc 3d": {"electrons_per_atom": 2.1, "centre_eV": -1.9, "lower_mark_eV": -4.9, "upper_mark_eV": -0.3}, "Pt 5d": {"electrons_per_atom": 9.0, "centre_eV": -3.9, "lower_mark_eV": -4.9, "upper_mark_eV": -2.5}, "Zn 3d": {"electrons_per_atom": 9.9, "centre_eV": -7.25, "lower_mark_eV": -7.4, "upper_mark_eV": -7.1}}, "states_at_the_fermi_level_per_eV_per_atom": 0.66, "mean_states_per_eV_per_atom_in_ranges_from_the_fermi_level": {"−1.5 to 0 eV": 0.62, "−0.3 to 0 eV": 0.61, "0 to 0.3 eV": 0.72, "0 to 1.5 eV": 0.86}, "shares_at_the_fermi_level_percent": {"Sc 3d": 72, "Pt 5d": 4, "Zn 3d": 1, "the rest": 23}, "states_at_the_fermi_level_per_eV_per_atom_of_its_element": {"Sc 3d": 0.96, "Pt 5d": 0.19, "Zn 3d": 0.019}}, "structure": {"cell": {"a": 3.33, "c": 13.161}, "sites": [["Sc", "2g", 0, 0, 0.1202], ["Sc", "2g", 0, 0, 0.3732], ["Pt", "1c", 0.5, 0.5, 0], ["Zn", "1d", 0.5, 0.5, 0.5], ["Zn", "2h", 0.5, 0.5, 0.249]], "relaxed_in": "r²SCAN", "starting_structure": "a guess, made by putting other elements into a known structure and scaling its cell"}, "ground_state": {"method": "r²SCAN", "program": "our DFT code", "energy_above_hull_meV_per_atom": 12, "magnetic_order": "none"}, "notes_on_the_results": {"notes": ["Within 1.5 eV of the Fermi level the density of states, per eV and atom and averaged over about 0.1 eV, is highest (1.29) at +1.35 eV. Within 1.5 eV of the Fermi level it is lowest (0.50) at +0.65 eV.", "The remaining notes are on the crystal's structure and ground state.", "Another structure of this formula, one from Alexandria in space group Pmmm, lies 10 meV per atom below the crystal."]}, "run_times": {"this_property": ["Our DFT code, r²SCAN single point with density of states (8 atoms, 363 k-points, 2,000-point k-mesh for the density of states): 7 s on 16 vCPUs (AMD EPYC)."]}}